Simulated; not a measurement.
{"formula": "Ba4O3F2", "space_group": "C2/m", "property": "dielectric response", "method": {"name": "r²SCAN perturbation theory, at 0 K", "program": "dft", "known_error": "In our tests against measurements, in r²SCAN, electronic permittivities of main-group and closed-shell compounds were typically 4% too high (65 crystals), and static ones under 20 were 4% off (85, mostly measured at room temperature)."}, "notes": ["The indices and the reflectance, at normal incidence, hold well below the gap and above the vibrations, and the polarisability is by Clausius and Mossotti's relation. A single permittivity is a mean over directions, and the single index and the reflectance follow from the mean electronic permittivity. The principal indices are listed lowest first, and the birefringence is their spread.", "Tensors have x along a and y in the plane of a and b, and a Born tensor is that of the atom at its site's listed position, with a row for each direction of the field. An element's sites are numbered in the structure's order.", "The listed frequencies are harmonic, at Γ and transverse, with each degenerate set given once. Stability away from Γ wasn't calculated.", "The remaining notes are on the crystal's structure and ground state.", "The gap in r²SCAN is typically 20 to 30% too narrow, by our tests."], "structure": {"cell": {"a": 13.149, "b": 3.882, "c": 9.948, "beta": 123.81}, "sites": [["Ba", "4i", 0.2326, 0, 0.2945], ["Ba", "4i", 0.4108, 0, 0.1117], ["O", "2a", 0, 0, 0], ["O", "4i", 0.2096, 0, 0.8254], ["F", "4i", 0.3627, 0, 0.6178]], "relaxed_in": "r²SCAN", "starting_structure": "a calculated one from the Alexandria database"}, "values": {"static_permittivity": 18.1, "electronic_permittivity": 3.02, "ionic_permittivity": 15.1, "refractive_index": 1.74, "principal_refractive_indices": [1.682, 1.752, 1.776], "birefringence": 0.094, "reflectance_below_the_gap": 0.073, "electronic_polarisability_Å3_per_formula_unit": 20.3, "static_permittivity_tensor": [[19.1, 0, 0], [0, 24.6, 0], [0, 0, 10.6]], "electronic_permittivity_tensor": [[3.06, 0, -0.04], [0, 3.16, 0], [-0.04, 0, 2.84]], "born_charges_e": [{"site": "Ba1", "mean": 2.57, "tensor": [[2.25, 0, -0.28], [0, 2.79, 0], [-0.37, 0, 2.67]]}, {"site": "Ba2", "mean": 2.46, "tensor": [[2.82, 0, 0.11], [0, 2.58, 0], [0.14, 0, 1.98]]}, {"site": "O1", "mean": -2.39, "tensor": [[-2.74, 0, -0.02], [0, -2.57, 0], [-0.18, 0, -1.85]]}, {"site": "O2", "mean": -2.38, "tensor": [[-2.47, 0, 0.24], [0, -2.86, 0], [0.28, 0, -1.82]]}, {"site": "F", "mean": -1.45, "tensor": [[-1.23, 0, -0.06], [0, -1.22, 0], [0.04, 0, -1.91]]}], "infrared_active_frequencies_cm-1": [56, 101, 108, 155, 168, 172, 181, 203, 222, 232, 342, 368], "permittivity_that_each_adds": [2.71, 0.71, 2.22, 2.78, 2.1, 1.03, 1.69, 0.03, 1.03, 0.64, 0.11, 0.02], "other_optical_frequencies_cm-1": [50, 52, 67, 93, 134, 153, 171, 188, 234, 244, 246, 357], "highest_polar_longitudinal_frequency_cm-1": 411}, "ground_state": {"method": "r²SCAN", "program": "dft", "energy_above_hull_meV_per_atom": 60, "magnetic_order": "none"}, "notes_on_the_results": {"notes": ["Of the 15.1 that the ions add to the mean permittivity, 2.78 comes from the vibration at 155 cm⁻¹ (kinetic energy 62% F, 20% Ba and 18% O), 2.71 from that at 56 cm⁻¹ (91% Ba) and 2.22 from that at 108 cm⁻¹ (78% Ba and 18% O). The polar vibrations' mean frequency, weighted by what each adds and taken over inverse squares, is 103 cm⁻¹.", "The lowest optical vibration's kinetic energy is 97% Ba, and the highest one's 94% O.", "The structure's symmetry forbids piezoelectricity."]}, "run_times": {"this_property": ["r²SCAN DFPT Γ-point phonons, permittivity and Born charges with their ground state (9 atoms, 48 k-points, further k-points of its own for the field's response): 20 s on 16 vCPUs (Intel Xeon)."]}}